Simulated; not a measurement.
{"formula": "MnNi2", "space_group": "I4_1/amd", "property": "relaxed structure and formation energy", "method": {"name": "r²SCAN", "program": "dft", "known_error": "On magnetic metals in our tests, it missed measured formation enthalpies by 0.08 eV per atom and volumes by 2% on average. Its competing phases and elements may have used one too. Put on one zero, their energies agreed within 0.13 meV per atom in nine of ten, but about one magnetic run in fifty ended in another state."}, "notes": ["A learned potential took the relaxation's first steps, and DFT finished it. No distortion of lower symmetry was looked for, except any that an order of spins or orbitals brings, so the crystal may be unstable against one.", "The hull is built from a list of measured and predicted phases of these elements, in the same method. Most of those were relaxed by a learned potential and then loosely by DFT, which in a few left the potential's cell as it was.", "In our tests the cohesive energies of 22 transition metals missed by 0.4 eV per atom on average, and a compound carries its elements' errors in proportion.", "The states at the Fermi level are averaged over about 0.1 eV.", "A label such as Ni1 counts that element's sites, in the structure's order.", "The formation energy is relative to antiferromagnetic δ-Mn (lower in r²SCAN than its usual form) and ferromagnetic fcc Ni.", "r²SCAN can give a metal moments that are too large, or that the real one lacks, and can choose the wrong order.", "r²SCAN's large moments on Mn made several metals' volumes over 5% too large in our tests."], "caution": "Some of these results are doubtful; see the notes after them.", "values": {"formation_energy_eV_per_atom": -0.192, "energy_above_hull_meV_per_atom": 40, "cohesive_energy_eV_per_atom": 4.37, "band_gap_eV": 0.0, "states_at_fermi_level_per_eV_per_atom": 0.51, "unenhanced_sommerfeld_coefficient_mJ_per_K2_per_mol_of_atoms": 1.21, "density_g_per_cm3": 8.29, "volume_Å3_per_atom": 11.51, "magnetic_order": "ferromagnetic", "kind_of_order_is_decided_in_this_method": false, "net_moment_μB_per_formula_unit": 4.88, "dimensions_of_bonding": 3, "is_polar": false, "nearest_neighbours_Å": {"Mn–Ni": 2.49}, "neighbours": {"Mn": "10 Ni (4 at 2.49, 4 at 2.51 and 2 at 2.63 Å) and 2 Mn at 2.67 Å [cuboctahedron]", "Ni1": "4 Mn at 2.49 Å and 8 Ni (4 at 2.51 and 4 at 2.53 Å) [cuboctahedron]", "Ni2": "6 Mn (4 at 2.51 and 2 at 2.63 Å) and 6 Ni (4 at 2.53 and 2 at 2.59 Å) [cuboctahedron]"}, "lowest_mixture_of_other_formulas": [{"formula": "MnNi3", "space_group": "Pm-3m", "share_of_atoms": 0.667, "formation_energy_eV_per_atom": -0.203, "structure_is_from": "the Materials Project"}, {"formula": "MnNi", "space_group": "Pm-3m", "share_of_atoms": 0.333, "formation_energy_eV_per_atom": -0.292, "structure_is_from": "the Materials Project"}], "energy_above_that_mixture_meV_per_atom": 40}, "structure": {"origin_choice": 2, "cell": {"a": 3.547, "c": 21.95}, "sites": [["Mn", "8e", 0, 0.25, 0.2954], ["Ni", "8e", 0, 0.25, 0.125], ["Ni", "8e", 0, 0.25, 0.793]], "relaxed_in": "r²SCAN", "before_relaxation": {"source": "a calculated one from the Alexandria database", "space_group": "I4_1/amd", "origin_choice": 2, "cell": {"a": 3.563, "c": 21.933}, "sites": [["Mn", "8e", 0, 0.25, 0.2952], ["Ni", "8e", 0, 0.25, 0.1247], ["Ni", "8e", 0, 0.25, 0.7924]]}}, "notes_on_the_results": {"notes": ["Another structure of this formula, one built by analogy with a form of MnPd₂, in space group Pnma, lies 16 meV per atom above the crystal.", "The magnetic order is undecided, since the lowest states are too close to rank with confidence."]}, "run_times": {"relaxation_and_ground_state": ["The learned potential PET-OMat, first guess at the structure, which DFT may not use (12 atoms): 8 s on 4 vCPUs (Intel Xeon).", "r²SCAN single point, 14 runs (spin-polarised): from 19 s (12 atoms, 400 k-points, light settings) to 2.5 min (48 atoms, 100 k-points, light settings) on 4 vCPUs, summing to 14 min.", "r²SCAN relaxation, 3 runs (12 atoms, spin-polarised): from 39 s (288 k-points, 6 steps) to 1.9 min (675 k-points, 4 steps) on 4 vCPUs (Intel Xeon), summing to 3.6 min.", "r²SCAN single point, 3 runs (spin-polarised, light settings): from 61 s (12 atoms, 324 k-points) to 7.6 min (24 atoms, 196 k-points) on 4 vCPUs, summing to 12 min.", "r²SCAN single point with band energies (12 atoms, 675 k-points, bands at 157 k-points, spin-polarised): 2.2 min on 4 vCPUs (Intel Xeon Platinum 8375C).", "Together these used 2.1 vCPU-hours."]}}